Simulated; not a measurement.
{"material": "amorphous SiO₂/largely crystalline HfO₂ with an oxide layer of 50% Dy and 50% Ra", "family": "dipole layers between amorphous silica and largely crystalline hafnia", "design": {"dopant": "Dy", "codopant": "Ra", "share": 50}, "added_cations_1e14_per_cm2": {"Dy": 3.63, "Ra": 3.63}, "method": "Learned potentials made this structure. NEP89 quenched the two films, and PET-MAD relaxed them, and then, with every mass set to 25 u, melted the middle of the stack at 5000 K, held it at 3200 K for 4.5 ps, cooled it to 1400 K in 9 ps and then to 100 K, and relaxed it. r²SCAN in our DFT code at 500 eV (PAW, Γ point, dipole correction) then relaxed it for up to 12 steps, towards 0.12 eV/Å. Atoms tagged 0 stayed where the potentials put them, and those tagged 2 moved as one body. The undoped stacks' and crystalline oxides' values were calculated beforehand in our DFT code, with the same PAW files. A threshold shift is the vacuum step of a blank, which is the same stack with a layer of HfO₂, less this stack's. The learned potential is poor for open 4f shells, so it melted Y in place of Dy, and only the DFT relaxation tells the two apart. There Dy is trivalent, with its 4f electrons held in the core, so their levels are left out of the gap.", "check_against_measurements": "This method missed its check: for six elements, differences between mean shifts were 0.32 V off, where 0.25 was allowed and predicting no change gives 0.44. That supports a large change's direction, and not its size. The other quantities are unchecked. Measured with Dy alone, in other stacks: about −0.25 V from a 1 nm cap, of which an unknown share reached the interface (Van Elshocht et al., Journal of Vacuum Science and Technology B 27, 209, 2009). No measured shift was compared for Ra.", "limits": "There is no silicon channel, gate metal or fixed charge, and the layer was put at the interface by hand. The potentials have no explicit long-range electrostatics. PET-MAD's energies favour large dipoles more than r²SCAN's do, so it probably exaggerates differences between layers. The slab's free faces can set its gap. The melt's height is fixed by an assumed volume for each oxide, which the added thickness mostly repeats.", "note": "This is one small glass. Its step scatters from glass to glass by 0.6 to 1.2 V, depending on the layer, so only the mean of many is a prediction. A state's shares are as our DFT code divides it among the atoms, and another division would give other shares.", "caution": "Some of these results are doubtful; see the notes after them.", "zero_of_the_shifts": "The blank only adds HfO₂ to HfO₂, which should shift nothing, yet its vacuum step lies 0.26 ± 0.05 V from that of the stack with no layer, for an unknown cause. So the zero of these shifts is unsure by about that much, and those from the blank were mostly more negative than the measured ones.", "threshold_shift_of_all_cells_V": {"mean": -0.805, "standard_error": 0.084, "cells": 126, "mean_from_the_stack_with_no_layer": -0.534}, "r2SCAN": {"vacuum_step_hafnia_less_silica_eV": 0.26, "slab_gap_eV": 2.644, "highest_filled_state_shares": {"Si": 0.0, "O": 0.9, "Hf": 0.01, "Ra": 0.07, "Dy": 0.01}, "lowest_empty_state_shares": {"Si": 0.18, "O": 0.7, "Hf": 0.02, "Ra": 0.07, "Dy": 0.03}, "threshold_shift_V": -2.038, "largest_force_left_eV_per_angstrom": 0.21, "dopants": {"Dy": {"effective_coordination_number": 5.14, "oxygen_bond_angstrom": 2.254, "share_of_its_oxygens_on_Si": 0.28, "share_of_its_oxygens_on_Hf": 0.56}, "Ra": {"effective_coordination_number": 4.48, "oxygen_bond_angstrom": 2.678, "share_of_its_oxygens_on_Si": 0.25, "share_of_its_oxygens_on_Hf": 0.56}}, "Si_O_Si_bridges": 46, "oxygens_on_one_Si": 4, "O_O_bonds": 0}, "structure_from_the_learned_potentials": {"cell_angstrom": [10.5, 10.5, 30.0], "elements": "Si O O Si O O O O O O O O O O Si O O O O Si O Si O Si O O O Si O O Si O Si Si O O O O O Si O O Si Si Si Si Si O O O O O O Si Si O O O Si Si Si Si O O O O O O Si Si O O O O O Hf O O Hf Hf O O O Hf Hf O Hf O Hf O O Hf O O O O O O O O O O Hf Hf O Hf O Hf Hf Hf O O Hf O O O O O O O O Hf O O O O O O Hf O O Hf O Hf Hf O Hf O Hf Hf Hf O O O O Ra O O O O Dy Dy O Ra O O O O Dy Ra Ra Dy", "tags": "011000001100101101111111010100100110011011101011111001101100001100000110122221121212221222111222221221211121111121112211121121211222111122212122111111111111111111", "positions_angstrom": [[5.218, 5.362, 8.084], [1.415, 6.245, 11.667], [7.8, 3.917, 9.222], [4.324, 3.213, 6.195], [1.137, 1.319, 6.01], [6.629, 0.207, 6.213], [0.399, 10.289, 8.165], [4.559, 6.758, 7.524], [2.185, 4.418, 9.919], [6.276, 4.164, 11.926], [2.836, 3.386, 5.553], [2.194, 7.564, 6.74], [0.827, 8.076, 9.98], [7.838, 1.337, 8.33], [1.317, 3.133, 9.373], [9.678, 5.822, 10.144], [4.456, 1.588, 6.323], [9.063, 9.272, 9.863], [5.933, 6.767, 11.986], [0.2, 0.065, 13.5], [5.377, 5.441, 9.701], [4.517, 9.707, 9.489], [3.997, 0.273, 10.588], [6.995, 2.736, 12.232], [0.028, 6.51, 5.592], [9.594, 10.339, 12.239], [10.154, 7.907, 7.746], [0.158, 6.887, 10.882], [5.563, 3.87, 5.318], [4.366, 4.037, 7.617], [1.92, 2.253, 11.978], [4.326, 9.26, 6.372], [7.028, 4.199, 6.02], [9.258, 4.637, 9.094], [9.727, 7.671, 11.946], [3.38, 8.829, 8.736], [7.637, 2.713, 6.229], [5.478, 8.722, 10.344], [5.846, 1.493, 12.286], [1.472, 2.885, 6.289], [3.836, 5.28, 11.841], [7.503, 8.962, 11.961], [5.933, 8.404, 11.889], [0.607, 7.782, 6.422], [2.312, 4.917, 11.449], [0.201, 0.11, 6.543], [9.028, 9.047, 11.464], [7.673, 2.454, 13.624], [1.127, 1.369, 13.045], [7.07, 10.384, 15.608], [5.358, 9.184, 13.134], [1.792, 2.91, 7.881], [9.182, 0.542, 6.232], [5.388, 5.397, 11.316], [7.318, 2.374, 9.506], [9.522, 5.233, 7.642], [5.669, 2.302, 9.874], [1.493, 1.924, 10.443], [10.381, 8.952, 8.978], [7.81, 1.194, 6.728], [5.103, 0.162, 6.765], [3.623, 8.076, 7.311], [10.246, 3.412, 9.403], [7.943, 2.169, 11.01], [5.194, 0.178, 8.372], [0.514, 9.245, 5.708], [6.644, 5.122, 7.315], [0.252, 3.848, 5.816], [9.777, 5.136, 6.054], [4.743, 1.609, 11.072], [1.598, 3.806, 12.4], [8.309, 4.967, 5.333], [1.992, 2.455, 19.086], [5.553, 8.526, 22.857], [5.554, 5.807, 22.672], [2.057, 7.061, 24.254], [2.056, 5.808, 22.672], [5.442, 2.169, 18.904], [8.877, 5.951, 20.585], [5.551, 1.806, 24.246], [8.757, 4.914, 18.867], [3.802, 0.513, 24.61], [3.821, 9.915, 21.045], [7.302, 9.644, 23.143], [0.304, 4.398, 23.16], [2.051, 3.281, 22.864], [2.042, 0.929, 20.549], [7.3, 2.953, 24.68], [9.05, 1.806, 24.248], [9.053, 3.284, 22.867], [5.354, 7.417, 18.931], [3.809, 8.684, 19.476], [7.307, 1.943, 20.55], [7.302, 8.208, 24.676], [2.047, 0.557, 22.659], [9.057, 5.812, 22.678], [9.05, 0.559, 22.659], [2.055, 8.528, 22.856], [1.975, 7.616, 19.368], [0.301, 2.952, 24.682], [5.552, 0.555, 22.658], [3.89, 7.224, 20.953], [3.803, 4.396, 23.153], [0.243, 3.481, 19.288], [0.34, 4.927, 20.841], [5.583, 6.036, 20.539], [3.805, 8.209, 24.675], [2.259, 6.061, 20.618], [3.844, 3.424, 19.242], [2.389, 5.098, 16.884], [9.738, 7.394, 19.493], [8.531, 5.561, 15.678], [5.554, 7.06, 24.255], [0.225, 8.587, 17.078], [3.814, 4.656, 21.004], [3.813, 1.948, 20.768], [7.3, 0.511, 24.615], [3.806, 5.764, 24.627], [7.324, 9.984, 20.988], [7.272, 4.623, 21.017], [1.078, 5.887, 15.579], [3.804, 9.644, 23.139], [9.124, 10.125, 18.8], [3.596, 6.55, 16.412], [7.304, 5.764, 24.633], [2.238, 10.13, 18.952], [9.054, 8.53, 22.865], [0.264, 1.973, 20.845], [9.049, 0.852, 20.498], [5.554, 3.28, 22.861], [0.311, 5.765, 24.636], [2.05, 1.806, 24.247], [7.135, 3.099, 17.034], [5.567, 0.824, 20.532], [7.278, 3.357, 18.988], [1.109, 9.34, 13.765], [0.305, 9.646, 23.141], [0.298, 0.511, 24.616], [9.056, 7.063, 24.261], [0.46, 8.944, 19.038], [7.303, 4.398, 23.158], [5.385, 10.021, 18.947], [3.801, 2.954, 24.676], [0.308, 8.209, 24.675], [9.607, 0.395, 14.657], [9.382, 3.309, 15.456], [9.172, 2.316, 18.897], [7.274, 7.15, 20.714], [5.593, 4.716, 18.991], [3.554, 2.371, 11.868], [9.799, 6.412, 17.056], [8.956, 9.769, 16.576], [0.46, 4.317, 17.494], [6.14, 5.997, 16.516], [2.51, 5.076, 18.923], [7.953, 7.971, 17.198], [3.649, 3.546, 17.076], [0.313, 9.906, 20.921], [7.246, 8.658, 19.178], [2.578, 7.464, 14.226], [5.157, 1.365, 16.526], [7.358, 0.158, 13.628]]}, "structure_after_r2SCAN": {"cell_angstrom": [10.5, 10.5, 30.0], "elements": "Si O O Si O O O O O O O O O O Si O O O O Si O Si O Si O O O Si O O Si O Si Si O O O O O Si O O Si Si Si Si Si O O O O O O Si Si O O O Si Si Si Si O O O O O O Si Si O O O O O Hf O O Hf Hf O O O Hf Hf O Hf O Hf O O Hf O O O O O O O O O O Hf Hf O Hf O Hf Hf Hf O O Hf O O O O O O O O Hf O O O O O O Hf O O Hf O Hf Hf O Hf O Hf Hf Hf O O O O Ra O O O O Dy Dy O Ra O O O O Dy Ra Ra Dy", "tags": "011000001100101101111111010100100110011011101011111001101100001100000110122221121212221222111222221221211121111121112211121121211222111122212122111111111111111111", "positions_angstrom": [[5.218, 5.362, 8.084], [1.432, 6.288, 11.721], [7.866, 3.917, 9.218], [4.324, 3.213, 6.195], [1.137, 1.319, 6.01], [6.629, 0.207, 6.213], [0.399, 10.289, 8.165], [4.559, 6.758, 7.524], [2.246, 4.526, 9.92], [6.331, 4.123, 11.929], [2.836, 3.386, 5.553], [2.194, 7.564, 6.74], [0.819, 8.108, 9.997], [7.838, 1.337, 8.33], [1.414, 3.215, 9.391], [9.739, 5.845, 10.144], [4.456, 1.588, 6.323], [9.038, 9.276, 9.834], [6.255, 6.712, 11.778], [0.453, -0.015, 13.331], [5.395, 5.365, 9.676], [4.563, 9.677, 9.497], [4.139, 0.225, 10.655], [7.134, 2.745, 12.271], [0.028, 6.51, 5.592], [9.692, 10.339, 12.184], [10.154, 7.907, 7.746], [0.176, 6.925, 10.94], [5.563, 3.87, 5.318], [4.366, 4.037, 7.617], [2.126, 2.282, 11.948], [4.326, 9.26, 6.372], [7.028, 4.199, 6.02], [9.32, 4.652, 9.122], [9.621, 7.675, 11.908], [3.38, 8.829, 8.736], [7.637, 2.713, 6.229], [5.59, 8.666, 10.225], [6.046, 1.447, 12.336], [1.472, 2.885, 6.289], [3.939, 5.381, 11.833], [7.457, 9.132, 12.018], [5.968, 8.334, 11.808], [0.607, 7.782, 6.422], [2.397, 5.018, 11.474], [0.201, 0.11, 6.543], [8.976, 9.078, 11.448], [7.885, 2.574, 13.651], [1.365, 1.314, 12.953], [7.576, 10.375, 15.679], [5.043, 8.818, 12.96], [1.792, 2.91, 7.881], [9.182, 0.542, 6.232], [5.494, 5.381, 11.294], [7.406, 2.375, 9.542], [9.522, 5.233, 7.642], [5.784, 2.245, 9.91], [1.692, 1.993, 10.407], [10.381, 8.952, 8.978], [7.81, 1.194, 6.728], [5.103, 0.162, 6.765], [3.623, 8.076, 7.311], [10.329, 3.443, 9.431], [8.077, 2.198, 11.024], [5.194, 0.178, 8.372], [0.514, 9.245, 5.708], [6.644, 5.122, 7.315], [0.252, 3.848, 5.816], [9.777, 5.136, 6.054], [4.918, 1.546, 11.143], [1.778, 3.819, 12.384], [8.309, 4.967, 5.333], [2.66, 2.549, 19.239], [6.231, 8.684, 23.015], [6.232, 5.965, 22.83], [2.734, 7.219, 24.412], [2.733, 5.966, 22.83], [6.116, 2.311, 19.103], [9.551, 6.089, 20.737], [6.229, 1.964, 24.404], [9.421, 5.064, 19.019], [4.479, 0.671, 24.768], [4.482, 10.05, 21.198], [7.98, 9.801, 23.3], [0.981, 4.556, 23.318], [2.728, 3.439, 23.022], [2.705, 1.049, 20.694], [7.978, 3.111, 24.838], [9.728, 1.964, 24.406], [9.731, 3.442, 23.025], [6.031, 7.544, 19.11], [4.471, 8.798, 19.641], [7.986, 2.073, 20.72], [7.98, 8.365, 24.834], [2.724, 0.715, 22.817], [9.735, 5.97, 22.836], [9.728, 0.717, 22.817], [2.733, 8.686, 23.014], [2.616, 7.747, 19.545], [0.979, 3.11, 24.839], [6.229, 0.713, 22.816], [4.549, 7.358, 21.109], [4.481, 4.554, 23.31], [0.924, 3.61, 19.444], [1.003, 5.067, 21.016], [6.256, 6.176, 20.695], [4.482, 8.367, 24.833], [2.915, 6.19, 20.777], [4.511, 3.552, 19.416], [3.001, 5.176, 17.047], [10.39, 7.552, 19.65], [9.144, 5.681, 15.804], [6.232, 7.217, 24.413], [0.871, 8.713, 17.151], [4.476, 4.804, 21.155], [4.473, 2.081, 20.93], [7.978, 0.669, 24.773], [4.484, 5.922, 24.785], [8.013, 10.12, 21.138], [7.957, 4.768, 21.183], [1.685, 5.894, 15.714], [4.482, 9.802, 23.296], [9.778, 10.264, 18.889], [4.159, 6.69, 16.722], [7.982, 5.922, 24.79], [2.899, 10.242, 19.089], [9.732, 8.688, 23.022], [0.939, 2.11, 21.013], [9.725, 0.981, 20.639], [6.231, 3.438, 23.019], [0.989, 5.923, 24.794], [2.728, 1.964, 24.405], [7.812, 3.183, 17.21], [6.241, 0.955, 20.682], [7.955, 3.474, 19.145], [1.271, 9.184, 13.392], [0.983, 9.804, 23.298], [0.976, 0.669, 24.774], [9.734, 7.221, 24.419], [1.11, 9.074, 19.131], [7.981, 4.556, 23.316], [6.058, 10.146, 19.107], [4.479, 3.111, 24.834], [0.986, 8.367, 24.832], [10.014, 0.382, 14.599], [9.955, 3.404, 15.547], [9.847, 2.445, 19.081], [7.95, 7.286, 20.88], [6.262, 4.838, 19.178], [3.752, 2.364, 11.903], [10.421, 6.465, 17.174], [9.522, 9.82, 16.68], [1.063, 4.339, 17.61], [6.737, 6.045, 16.738], [3.06, 5.146, 19.103], [8.617, 8.062, 17.359], [4.33, 3.678, 17.24], [0.978, 10.043, 21.039], [7.917, 8.771, 19.338], [3.024, 7.852, 14.64], [5.776, 1.484, 16.744], [7.878, 0.336, 13.751]]}, "notes_on_the_results": {"known_limit": "Where our DFT code holds a lanthanide's 4f shell in the core, it uses pslibrary's PAW files with an added f projector. That projector was set by agreement with VASP, so a repeat in VASP isn't wholly independent. "}, "run_times": ["melt and quench of 2 cells with the learned potential PET-MAD, 64 runs (162 atoms): 3,016 to 5,166 s each on 4 vCPUs (AMD EPYC, Intel Xeon).", "r²SCAN relaxation in our DFT code, 126 runs (162 atoms): 286 to 3,027 s each on 16 vCPUs (AMD EPYC, Intel Xeon).", "HSE06 single point in our DFT code, 4 runs (162 atoms): 567 to 840 s each on 16 vCPUs (AMD EPYC)."]}